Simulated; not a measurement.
{"series": "CH3C(CH)N* → CH3C(C)N* + H*, on the clean faces of conductors", "what_changes": "the face", "about": "These values are gathered from the members' own records, and the series may have further members that aren't given here. A pair of members is compared in the methods that have both. The methods disagree on it if two put it in opposite orders, each by more than any stated margin, and it's otherwise too close to tell if one is within that margin. Signs are counted likewise. A percentage is null where the mean size is within the margin. Agreement between methods doesn't show that they're right.", "quantities": [{"quantity": "the reaction's energy, in eV", "methods_and_checks": ["Plane-wave PAW DFT. rev-vdW-DF2 made the structures and vibrations, from starts that learned potentials proposed, and r²SCAN+rVV10, optB88-vdW and RPBE are single points on those structures. optB88-vdW is close kin to rev-vdW-DF2, so their agreement shows little, and RPBE has no dispersion, so it binds large fragments too weakly. A star marks what is adsorbed. Each fragment is alone in its cell on a clean face, where a film that grows is crowded and rough. Energies are electronic, with no zero-point energy unless they say so. Against 9 binding energies of H, O and small molecules on Ru, Rh and Ir, derived from measurements, the mean absolute error was 0.33 eV (29% of the mean size) in rev-vdW-DF2, 0.49 (43%) in r²SCAN+rVV10, 0.33 (29%) in optB88-vdW and 0.29 (25%) in RPBE. In rev-vdW-DF2, all of them were too strong. RPBE's error is mostly that of NH₃ and two alkanes, which it binds too weakly or not at all. In rev-vdW-DF2, 7 differences between them of over 0.2 eV (0.61 on average) were 25% off, and 100% had the right sign. So rev-vdW-DF2 missed our pass mark (0.2 eV and 25%, with differences under 50% off and 85% right in sign). Trends between faces are barely tested. No measured case had a halogen, a precursor or a large ligand, or was on Mo or a compound."], "members": [{"member": "Al₃Ta(110)", "rev-vdW-DF2": 0.48, "r²SCAN+rVV10": 0.5, "optB88-vdW": 0.45, "RPBE": 0.61}, {"member": "Co(0001)", "rev-vdW-DF2": 0.05, "r²SCAN+rVV10": 0.29, "optB88-vdW": 0.1, "RPBE": 0.13}, {"member": "Mo(321)", "rev-vdW-DF2": -0.27, "r²SCAN+rVV10": -0.37, "optB88-vdW": -0.19, "RPBE": -0.37}, {"member": "NiAl(110)", "rev-vdW-DF2": 0.48, "r²SCAN+rVV10": 0.42, "optB88-vdW": 0.52, "RPBE": 0.57}], "agreement": {"margin": 0.05, "all methods but RPBE": {"on_each_member's_sign": {"agree": 3, "disagree": 0, "too_close_to_tell": 1}, "on_each_pair's_order": {"agree": 5, "disagree": 1}}, "all methods": {"on_each_member's_sign": {"agree": 3, "disagree": 0, "too_close_to_tell": 1}, "on_each_pair's_order": {"agree": 5, "disagree": 1}}, "r²SCAN+rVV10 against rev-vdW-DF2": {"on_each_member's_sign": {"agree": 3, "disagree": 0, "too_close_to_tell": 1}, "on_each_pair's_order": {"agree": 5, "disagree": 0, "too_close_to_tell": 1}, "mean_difference": 0.025, "mean_absolute_difference_as_percent_of_the_mean_size": 32.8, "mean_absolute_difference_in_changes_between_members_as_percent_of_their_mean_size": 41.0}, "optB88-vdW against rev-vdW-DF2": {"on_each_member's_sign": {"agree": 3, "disagree": 0, "too_close_to_tell": 1}, "on_each_pair's_order": {"agree": 5, "disagree": 0, "too_close_to_tell": 1}, "mean_difference": 0.035, "mean_absolute_difference_as_percent_of_the_mean_size": 15.6, "mean_absolute_difference_in_changes_between_members_as_percent_of_their_mean_size": 12.7}, "RPBE against rev-vdW-DF2": {"on_each_member's_sign": {"agree": 3, "disagree": 0, "too_close_to_tell": 1}, "on_each_pair's_order": {"agree": 5, "disagree": 0, "too_close_to_tell": 1}, "mean_difference": 0.05, "mean_absolute_difference_as_percent_of_the_mean_size": 31.2, "mean_absolute_difference_in_changes_between_members_as_percent_of_their_mean_size": 26.1}}}, {"quantity": "the barrier, as the rise from the reactants to the highest of them, the top and the products, in eV", "methods_and_checks": ["Plane-wave PAW DFT. rev-vdW-DF2 made the structures and vibrations, from starts that learned potentials proposed, and r²SCAN+rVV10, optB88-vdW and RPBE are single points on those structures. optB88-vdW is close kin to rev-vdW-DF2, so their agreement shows little, and RPBE has no dispersion, so it binds large fragments too weakly. A star marks what is adsorbed. Each fragment is alone in its cell on a clean face, where a film that grows is crowded and rough. Energies are electronic, with no zero-point energy unless they say so. Against 15 barriers of small molecules on Ru, Rh, Ir and NiAl, derived from measurements (three are those of functionals that match molecular beams, one of them RPBE), the mean absolute error was 0.41 eV (46% of the mean size) in rev-vdW-DF2, 0.50 (55%) in r²SCAN+rVV10, 0.35 (39%) in optB88-vdW and 0.16 (18%) in RPBE. On average rev-vdW-DF2 put the 7 from the gas 0.56 eV (77%) too low, the 5 splittings on the surface 0.29 eV (31%) too low and the 3 recombinations 0.28 eV (22%) too high. In rev-vdW-DF2, 29 differences between them of over 0.2 eV (0.87 on average) were 58% off, and 86% had the right sign. So rev-vdW-DF2 missed our pass mark (0.2 eV and 25%, with differences under 50% off and 85% right in sign). RPBE met it. Trends between faces are barely tested. No measured case had a halogen, a precursor or a large ligand, or was on Mo or a silicide."], "members": [{"member": "Al₃Ta(110)", "note": "On the lowest proposed path DFT found no saddle, and its start relaxed straight to the products. ", "r²SCAN+rVV10": 1.47, "optB88-vdW": 1.46, "RPBE": 1.63}, {"member": "Co(0001)", "rev-vdW-DF2": 0.63, "r²SCAN+rVV10": 0.91, "optB88-vdW": 0.69, "RPBE": 0.76}, {"member": "Mo(321)", "rev-vdW-DF2": 0.76, "r²SCAN+rVV10": 0.75, "optB88-vdW": 0.9, "RPBE": 0.72}, {"member": "NiAl(110)", "rev-vdW-DF2": 1.0, "r²SCAN+rVV10": 1.0, "optB88-vdW": 1.05, "RPBE": 1.1}]}]}